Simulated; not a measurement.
{"formula": "Zn2TeSe", "space_group": "I-42d", "property": "refractive index and optical absorption", "method": {"name": "r²SCAN+rVV10 by independent particles, moved to HSE06's gap, without excitons, local fields, phonons or spin–orbit coupling", "program": "dft", "known_error": "In our tests on 54 crystals with direct gaps over 1.2 eV, it missed the refractive index measured below the gap by 3% on average, while Abbe numbers were about a quarter too high, and absorption near the edge was often only half the measured."}, "notes": ["The onsets share the error of HSE06's gap. In our tests on 150 semiconductors to which it gave 1 to 4 eV, HSE06 missed the measured gap by 0.3 eV on average, and was up to about 1 eV too narrow in ionic ones.", "The remaining notes are on the crystal's structure and ground state.", "The gap in r²SCAN+rVV10 is typically 20 to 30% too narrow, by our tests.", "With spin–orbit coupling a gap in r²SCAN+rVV10 is usually too narrow, so it needn't be nearer the real one than the gap without."], "caution": "Some of these results are doubtful; see the notes after them.", "structure": {"cell": {"a": 5.86, "c": 11.714}, "sites": [["Zn", "8d", 0.2739, 0.25, 0.125], ["Te", "4a", 0, 0, 0], ["Se", "4b", 0, 0, 0.5]], "relaxed_in": "r²SCAN+rVV10", "starting_structure": "a calculated one from the Alexandria database"}, "values": {"refractive_index_at_long_wavelengths": 2.62, "electronic_permittivity": 6.86, "refractive_index_at_589_nm": 2.85, "refractive_index_at_589_nm_by_polarisation": {"across c": 2.84, "along c": 2.86}, "birefringence_at_long_wavelengths": 0.003, "birefringence_at_589_nm": 0.012, "abbe_number": null, "onset_of_direct_absorption_at_1_per_μm_eV": 2.36, "onset_above_band_gap_eV": 0.07, "onset_of_direct_absorption_at_10_per_μm_eV": 3.48, "direct_absorption_at_589_nm_per_μm": 0, "efficiency_of_an_ideal_solar_cell_0.5_μm_thick_by_direct_absorption_percent": 14.7}, "ground_state": {"method": "r²SCAN+rVV10", "program": "dft", "energy_above_hull_meV_per_atom": 14, "magnetic_order": "none"}, "notes_on_the_results": {"notes": ["Every transition is moved up by 0.52 eV, which makes the least direct gap 2.29 eV, as in HSE06. That is also its band gap.", "The transition across r²SCAN+rVV10's least direct gap, at Γ, is allowed: its Kane energy 2|p|²/m is 4.5 eV, as a mean over polarisations (0.00 across c and 14 along c). Another strong transition lies only 0.06 eV higher, and isn't counted.", "The polarisations' onsets lie close together: their spread, from where one reaches 1 per μm to where all do, is 0.06 eV.", "Up to 9 eV, the mean ε₂, smoothed, has a peak of 17 at 5.8 eV.", "The mean index rises by 0.2159 from 656 to 486 nm, for an Abbe number of 8.6, which doesn't count, since the crystal absorbs at or near those wavelengths.", "Sunlight (AM1.5G) offers 9.1 mA/cm² above the band gap of 2.29 eV, of which a film 500 nm thick on a mirror, with no reflection at its front, absorbs 8.0. With only the radiative loss of a perfect absorber with that gap, a film's efficiency would be 14.7%.", "Spin–orbit coupling, which is left out, narrows the least direct gap by 0.21 eV, and may move the onsets by as much. The absorption at 589 nm could then be much stronger.", "The remaining notes are on the crystal's structure and ground state.", "Learned potentials relaxed some other structures of this formula and put them higher, and DFT didn't calculate them, so one may still be lower."]}, "run_times": {"this_property": ["HSE06 single point with band energies (8 atoms, 75 k-points, bands at 1 k-point): 78 s on 16 vCPUs (Intel Xeon).", "r²SCAN+rVV10 single point with independent-particle optics, 2 runs (8 atoms, 75 k-points): 28 s (1 k-point for the optics, 15 empty bands) and 2.1 min (38 empty bands) on 4 vCPUs (Intel Xeon).", "Together these used 31 vCPU-minutes."]}}